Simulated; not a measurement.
{"material": "amorphous Ge₄₃Se₅₇", "family": "selector and phase-change alloys", "design": {"base": "Ge", "second": "Se", "second_percent": 57, "third": null, "third_percent": 0, "fourth": null, "fourth_percent": 0}, "nominal_atomic_percent": {"Ge": 43.0, "Se": 57.0}, "method": "One cell of this glass, which learned potentials quenched from the melt and DFT then relaxed. One cell's values scatter about the glass's. The melts were cooled under a load, which was chosen to bring six trial glasses near their measured densities. So fast a quench leaves more disorder than a real glass has, and the composition may really crystallise or unmix. VASP then calculated the cells in r²SCAN+rVV10 at one k-point, without spin. A cell counts as relaxed if no force is over 0.15 eV/Å. A learned potential proposes how the ions follow a strain or a field, and directions in which it slides are pinned. That can leave one cell's modulus a fifth too high. The moduli are Voigt's averages, an upper bound. Neighbours are counted within 0.4 Å of the sum of their covalent radii but not across four-membered rings, and their means are over the atoms. The mean bond length averages each kind of bond's median. The formation energy is from the elements' crystals and molecules, whose runs had their own cutoff and k-meshes, with no correction. The electrons' responses are plain r²SCAN's. The spectrum is of independent electrons on a finer mesh, with the empty bands raised by HSE06's shift. Tauc's line is fitted where α is 100,000 to 400,000 per cm. The index is at 1550 nm, from that spectrum alone. The index leaves out the defects' absorption, below the Tauc gap or under 0.25 eV in r²SCAN. A nearly gapless cell's index can be a fifth from the others'.", "check_against_measurements": {"summary": "Against measurements on chalcogenide films and glasses, this method's mean error, and its root-mean-square error in a change, were: density 3% low and 4% (32 cases, and 1 with no value); Young's modulus 14% low and 20% (32 cases); index 7% high and 11% (18 cases); dielectric constant κ 4% high and 24% (8 cases, and 2 with no value); Tauc gap 22% low and 29% (27 cases). Over amorphous materials of all sorts, they were 1% high and 2% for 50 bond lengths, and 1% high and 13% for 53 coordination numbers. Between like materials the Tauc gap did no better than predicting no change. There were too few cases to judge dielectric constant κ. No formation energy or thermal conductivity was compared.", "properties": {"density": {"bar": "met", "least_change_taken_as_resolved": "10%"}, "Young's modulus": {"bar": "missed, with an error in a change of 20%, against a bar of 13% and 44% for predicting no change", "least_change_taken_as_resolved": "22%"}, "refractive index": {"bar": "missed, with an error in a change of 11%, against a bar of 3.5% and 22% for predicting no change", "least_change_taken_as_resolved": "13%"}, "mean bond length": {"bar": "missed, with an error in a change of 2.7% among films, against a bar of 2% and 22% for predicting no change", "least_change_taken_as_resolved": "4%"}, "mean coordination number": {"bar": "missed, with an error in a change of 13% (15% among films), against a bar of 10% and 69% for predicting no change", "least_change_taken_as_resolved": "17%"}}, "failed": {"Tauc gap, between like materials": "an error in a change of 29%, against a bar of 9% and 24% for predicting no change"}}, "atoms_in_the_cell": {"Ge": 43, "Se": 57}, "density_g_per_cm3": 4.599, "youngs_modulus_gpa": 24.28, "mean_coordination": 2.86, "mean_bond_length_angstrom": 2.437, "formation_energy_ev_per_atom": -0.166, "static_dielectric_constant": 15.4, "refractive_index": 2.969, "tauc_gap_ev": 1.299, "bulk_modulus_gpa": 18.683, "shear_modulus_gpa": 9.459, "electronic_dielectric_constant": 8.413, "hse06_gap_between_levels_at_gamma_ev": 1.559, "failures": [], "structure_from_the_learned_potential": {"cubic_cell_side_angstrom": 13.939, "positions_angstrom": {"Ge": [[10.504, 12.395, 7.052], [13.761, 1.691, 9.572], [2.687, 1.628, 7.547], [4.326, 8.392, 10.446], [5.792, 6.409, 8.179], [11.827, 13.409, 2.403], [3.848, 0.003, 2.032], [10.68, 9.447, 1.751], [3.939, 2.369, 13.083], [12.979, 0.591, 5.904], [4.864, 13.245, 4.987], [7.162, 7.435, 3.814], [11.123, 6.058, 0.485], [7.186, 12.384, 7.702], [0.823, 8.646, 6.937], [4.086, 8.574, 5.713], [10.459, 1.707, 13.835], [8.039, 10.4, 11.822], [11.103, 11.718, 13.448], [5.571, 1.725, 2.997], [12.91, 3.727, 11.296], [8.908, 0.338, 9.747], [11.742, 5.864, 10.717], [6.339, 5.161, 4.686], [3.202, 3.445, 10.698], [9.555, 10.17, 9.51], [3.458, 9.098, 0.646], [1.21, 4.461, 0.076], [3.12, 6.411, 4.878], [9.038, 4.302, 7.704], [13.423, 9.013, 10.24], [10.609, 6.12, 3.687], [2.946, 13.792, 10.043], [0.618, 11.092, 1.628], [11.979, 3.215, 3.094], [7.281, 1.289, 13.905], [8.762, 3.724, 11.285], [2.709, 4.347, 3.137], [6.306, 8.295, 0.025], [1.786, 11.075, 12.107], [11.581, 8.858, 8.656], [13.396, 4.137, 6.76], [2.949, 2.142, 5.113]], "Se": [[12.766, 4.037, 13.79], [4.655, 5.898, 10.174], [9.983, 9.387, 13.133], [12.573, 0.412, 0.377], [7.352, 3.583, 13.197], [7.515, 3.089, 9.394], [5.158, 0.261, 13.496], [3.691, 11.683, 10.798], [8.635, 10.503, 7.209], [6.932, 12.704, 9.981], [1.819, 12.478, 0.092], [10.806, 12.278, 9.558], [7.823, 1.388, 2.257], [13.715, 11.298, 10.9], [1.485, 3.411, 8.688], [5.018, 11.887, 6.904], [8.024, 3.765, 5.415], [11.313, 4.411, 5.215], [9.973, 12.054, 1.837], [12.885, 7.525, 12.001], [12.863, 10.004, 0.395], [1.737, 5.138, 11.828], [1.431, 8.087, 9.184], [4.596, 1.135, 8.942], [8.082, 6.563, 8.026], [4.596, 5.047, 6.46], [5.297, 4.215, 2.694], [5.253, 8.719, 7.881], [8.876, 13.882, 12.815], [9.785, 4.53, 2.097], [11.993, 2.036, 7.726], [5.351, 10.477, 0.212], [9.328, 7.789, 4.798], [13.617, 12.251, 3.478], [6.873, 8.157, 11.633], [9.479, 5.962, 11.548], [11.627, 6.471, 8.395], [1.346, 13.627, 8.226], [5.874, 1.416, 5.383], [2.204, 9.592, 2.598], [2.337, 10.211, 5.969], [10.795, 2.341, 11.355], [1.984, 1.193, 11.771], [12.619, 9.67, 6.652], [8.059, 7.755, 1.563], [2.106, 8.791, 12.65], [5.773, 9.342, 4.167], [1.601, 6.097, 1.671], [5.526, 12.335, 2.946], [2.573, 13.699, 4.562], [0.864, 6.619, 5.654], [2.214, 2.472, 1.002], [12.369, 7.088, 2.511], [0.378, 2.535, 4.973], [11.029, 1.006, 4.089], [4.474, 6.961, 0.687], [8.628, 0.193, 6.999]]}}, "structure_relaxed_by_dft": {"cubic_cell_side_angstrom": 14.015, "positions_angstrom": {"Ge": [[10.83, 13.126, 7.046], [13.655, 1.118, 9.474], [2.63, 1.669, 7.697], [4.64, 7.878, 11.577], [5.563, 6.243, 8.635], [12.038, 13.57, 2.228], [3.791, 0.121, 2.072], [11.022, 9.645, 2.034], [3.541, 2.23, 12.694], [13.287, 0.761, 5.603], [4.848, 13.376, 5.006], [7.179, 7.403, 3.894], [11.143, 6.21, 0.478], [7.226, 12.238, 7.671], [0.715, 8.444, 6.914], [4.212, 8.25, 6.107], [10.569, 1.724, 13.847], [8.437, 10.826, 11.46], [11.087, 11.653, 13.522], [5.592, 1.812, 2.944], [13.088, 3.793, 11.321], [8.867, 0.297, 9.822], [11.784, 5.885, 10.574], [6.233, 5.255, 4.75], [3.432, 3.93, 10.68], [9.674, 10.341, 9.236], [3.445, 9.224, 0.583], [1.292, 4.705, 0.044], [3.859, 5.854, 5.422], [8.934, 4.408, 7.616], [13.405, 9.076, 10.188], [10.667, 6.146, 3.733], [2.868, 13.666, 10.062], [0.724, 11.063, 1.609], [12.209, 3.421, 3.037], [7.265, 1.39, 13.88], [8.856, 3.685, 11.262], [2.916, 4.459, 3.244], [6.594, 8.761, 0.068], [1.737, 11.09, 12.152], [11.65, 8.996, 8.529], [13.571, 4.698, 6.808], [3.001, 2.338, 5.272]], "Se": [[12.908, 4.289, 13.795], [5.534, 5.58, 10.955], [10.01, 9.411, 13.732], [12.728, 0.452, 0.162], [7.549, 3.674, 13.265], [7.586, 2.954, 9.412], [5.098, 0.456, 13.443], [3.588, 11.51, 10.71], [8.508, 10.345, 7.137], [6.981, 12.476, 10.074], [1.904, 12.471, 0.091], [10.893, 12.463, 9.478], [7.803, 1.32, 2.166], [13.729, 11.336, 10.94], [1.1, 3.099, 8.893], [4.982, 11.992, 6.933], [7.985, 3.809, 5.356], [11.455, 4.45, 5.218], [10.127, 12.269, 1.819], [12.663, 7.665, 11.931], [12.972, 10.019, 0.417], [1.809, 5.424, 11.859], [1.225, 7.96, 9.188], [4.519, 1.077, 9.172], [7.673, 6.559, 7.758], [3.99, 4.775, 7.591], [5.433, 4.275, 2.575], [4.764, 8.477, 8.463], [8.862, 0.005, 12.832], [9.865, 4.594, 2.099], [11.85, 1.445, 7.552], [5.229, 10.728, 0.091], [9.4, 7.78, 4.857], [13.802, 12.38, 3.359], [7.243, 8.545, 11.78], [9.491, 5.944, 11.337], [11.513, 6.616, 8.268], [1.352, 13.568, 8.144], [5.915, 1.462, 5.344], [2.352, 9.618, 2.658], [2.41, 9.846, 5.996], [10.944, 2.371, 11.379], [1.735, 0.776, 11.809], [12.76, 9.778, 6.571], [8.12, 8.317, 1.831], [1.859, 8.841, 12.86], [5.809, 9.229, 4.624], [1.781, 6.244, 1.721], [5.32, 12.368, 2.958], [2.568, 13.975, 4.578], [0.786, 6.515, 5.555], [2.251, 2.633, 0.732], [12.421, 7.12, 2.487], [0.468, 2.921, 5.099], [11.291, 1.144, 3.902], [4.733, 7.185, 0.219], [8.477, 0.173, 7.103]]}}, "run_times": ["melt and quench on a learned NEP in LAMMPS, and an anneal on PET-MAD-S 1.6, 6 runs (100 atoms): 814 to 898 s each on 4 vCPUs (Intel Xeon).", "r²SCAN+rVV10 relaxation in VASP, 6 runs (100 atoms): 328 to 1,260 s each on 16 vCPUs (AMD EPYC, Intel Xeon).", "r²SCAN response to a field in VASP, 4 runs (100 atoms): 1,115 to 2,307 s each on 16 vCPUs (AMD EPYC, Intel Xeon).", "r²SCAN+rVV10 force constants in VASP, 4 runs (100 atoms): 398 to 4,824 s each on 16 vCPUs (AMD EPYC, Intel Xeon).", "r²SCAN+rVV10 elastic constants in VASP, 6 runs (100 atoms): 654 to 1,059 s each on 16 vCPUs (AMD EPYC, Intel Xeon).", "HSE06 levels in VASP, 4 runs (100 atoms): 117 to 226 s each on 16 vCPUs (AMD EPYC, Intel Xeon).", "r²SCAN optical spectrum in VASP, 4 runs (100 atoms): 336 to 565 s each on 16 vCPUs (AMD EPYC, Intel Xeon)."]}